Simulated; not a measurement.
{"material": "Two layers of SnSe₂, antiparallel, at +2% biaxial strain", "series": ["Two layers of SnSe₂, antiparallel: the biaxial strain changes"], "method": "Plane-wave PAW DFT in VASP, with static nuclei and a dipole correction, for a free-standing stack. It's relaxed in r²SCAN+rVV10 at 380 eV and 12×12 k-points, and again in each of rev-vdW-DF2, optB86b-vdW and LDA, on that method's own lattice. The lattice is the lone layer's, with the stated strain (positive is tensile). HSE06-D3(BJ) gives single points on the r²SCAN+rVV10 structures, at 350 eV and 9×9 k-points. Levels are generalised Kohn–Sham ones, on the mesh and the lines of symmetry, or for HSE06 on its mesh and at the main method's edges and valleys. Spin–orbit coupling is left out unless it's named, and starts with spin were tried in r²SCAN+rVV10. Each layer's type of structure is assumed, and it may never have been made in that form. The whole upper layer is shifted along the cell's long diagonal, and at each shift only its mean place in the plane is held. Each stacking keeps its symmetry, which in the hollows is threefold. Barriers and stresses are read from a Fourier series through those energies and slopes. Real bilayers switch by moving their walls, so the barrier gives no coercive field. The FFT grids are set by hand, so that compared runs share them, and VASP warns wherever one is under its accurate size.", "definitions": "In the eclipsed stacking the facing anions lie over each other, and the hollow ones are a third and two thirds of the cell's long diagonal from it. A stacking's letters are its planes' sites from the bottom, with capitals for the anions and a space between layers. Two layers are parallel if the sites run the same way from the first plane of each to its second. The binding energy is against the layers alone on the same lattice, per area of one interface, and a spacing is between the facing planes of atoms. The potential's step is the electrostatic potential in the vacuum above less that below, and so is positive where the dipole points up. An electron's vacuum level is that much higher below than above. The polarisation is the dipole per area, which is ε₀ times the step. The moved electrons are those that cross the middle of a gap as the layers are put together.", "known_errors": ["Against measurements, r²SCAN+rVV10's mean absolute error, as a share of their mean, is 16% for the steps of BN's and four dichalcogenides' parallel stacks of 2 to 6 layers (chiefly Wang et al., arXiv:2108.07659, and Cao et al., arXiv:2407.20303; 14 values, mostly too low; 18% in changes between like cases, with 13 of 16 the right way; mark met); 2.8% for a BN bilayer's steps up to 1.7 GPa (arXiv:2609.30491; 5 values, mostly too high; 13% in changes between like cases, with 10 of 10 the right way; mark met); 6% for the splittings at K between the layers of WSe₂ (2 values; 36% in changes between like cases, with 1 of 1 the right way; mark met); 7% for bilayers' shear modes (10 values, mostly too low; 29% in changes between like cases, with 4 of 4 the right way; mark met); 6% for their breathing modes (7 values, mostly too low; 48% in changes between like cases, with 5 of 5 the right way; mark met); 51% for a shear wall's width in WS₂ (Weston et al., arXiv:1911.12664, who don't define it; 1 value, too high; mark missed); 0.3% for hexagonal layers' lattice constants, against their bulk crystals' (11 values, mostly too high; 2.2% in changes between like cases, with 53 of 53 the right way; mark met); 1.6% for the distances between layers' middles, against their bulk crystals' (13 values, mostly too high; 3.4% in changes between like cases, with 67 of 67 the right way; mark met). The marks are our own, and were set beforehand.", "Barriers and binding energies weren't checked against measurements. In an early sample of these bilayers, the bridge's energy differs from the RPA's by 6% (40 cases, and 30% at worst) in r²SCAN+rVV10, and by 77% (40 cases, mostly above, and 124% at worst) in HSE06-D3(BJ). Neither the RPA nor HSE06-D3(BJ) has its own spacings, on which that energy depends steeply.", "The LDA has no long-range dispersion. Its binding energies in an early sample of bilayers differ from r²SCAN+rVV10's by 34% (144 cases, mostly below, and 50% at worst).", "In an early sample, Quantum ESPRESSO differs from VASP by 7% (47 cases, mostly below, and at worst −9.9 against +1.9 mV) in the step, and 11% (56 cases, mostly below, and 18% at worst) in the bridge's energy. Each such percentage is the sum of the differences' sizes over the sum of the values'. A later case can differ by more than the sample's worst.", "A Janus layer's own step differs between the codes through Quantum ESPRESSO's potentials, which were made for PBE. In one MoSSe layer its step is 11% under VASP's with PseudoDojo's and 5% over with SG15's, while harder potentials move VASP's by under 2%.", "Band edges and gaps weren't checked against measurements. These methods' gaps, HSE06's included, are usually under a free layer's quasiparticle gap."], "layers_from_the_bottom": [{"layer": "SnSe₂", "structure": "octahedral (T)", "r²SCAN+rVV10": {"own_lattice_constant_A": 3.816, "strain_percent": 2.0, "size_of_its_own_step_V": 0.0}}], "symmetry": "The two hollow stackings are each other's mirror images, with the same energy and opposite dipoles. So only the first is listed, and the bridge and the eclipsed stacking have no vertical dipole.", "lattice_constant_A": {"r²SCAN+rVV10": 3.892, "rev-vdW-DF2": 3.915, "optB86b-vdW": 3.908, "LDA": 3.847}, "binding_energy_in_the_lower_hollow_meV_per_A2": {"r²SCAN+rVV10": 16.16, "LDA": 15.15}, "stackings": {"first hollow": {"sites": "AbC AcB", "spacing_A": {"r²SCAN+rVV10": 3.045, "rev-vdW-DF2": 2.79, "optB86b-vdW": 2.808, "LDA": 2.611}, "potential's_step_mV": {"r²SCAN+rVV10": 23.2, "rev-vdW-DF2": 38.4, "optB86b-vdW": 36.8, "LDA": 49.7, "HSE06-D3(BJ)": 21.2}, "upward_force_left_on_the_upper_layer_eV_per_A_per_cell": {"HSE06-D3(BJ)": -0.109}, "electrons_moved_up_1e12_per_cm2": {"r²SCAN+rVV10": [-0.65]}, "rise_of_the_mean_potential_at_the_atoms_between_the_layers_mV": {"r²SCAN+rVV10": 24.8, "rev-vdW-DF2": 43.1, "rev-vdW-DF2 with spin–orbit coupling": 44.1, "optB86b-vdW": 41.4, "LDA": 55.9, "HSE06": 21.1}, "shear_mode_of_rigid_layers_per_cm": {"r²SCAN+rVV10": 17.2, "optB86b-vdW": 20.0, "LDA": 23.2}, "breathing_mode_of_rigid_layers_per_cm": {"r²SCAN+rVV10": 26.1, "rev-vdW-DF2": 28.3, "optB86b-vdW": 27.9, "LDA": 33.3}, "gap_eV": {"r²SCAN+rVV10": 1.027, "rev-vdW-DF2": 0.567, "rev-vdW-DF2 with spin–orbit coupling": 0.538, "optB86b-vdW": 0.602, "LDA": 0.495, "HSE06": 1.389}, "valence_and_conduction_edges_against_the_vacuum_above_eV": {"r²SCAN+rVV10": [-6.449, -5.422], "rev-vdW-DF2": [-6.181, -5.614], "rev-vdW-DF2 with spin–orbit coupling": [-6.131, -5.593], "optB86b-vdW": [-6.156, -5.554], "LDA": [-6.069, -5.573], "HSE06": [-6.646, -5.257]}, "their_places": {"r²SCAN+rVV10": ["0.33 of the way from Γ to M, with 60% and 40% on the layers from the bottom", "M, with 35% and 65% on the layers from the bottom"], "rev-vdW-DF2 with spin–orbit coupling": ["0.41 of the way from Γ to K, with 51% and 49% on the layers from the bottom", "M, with 32% and 68% on the layers from the bottom"], "HSE06": ["0.33 of the way from Γ to M, with 58% and 42% on the layers from the bottom", "M, with 37% and 63% on the layers from the bottom"]}}, "bridge": {"sites": "midway between the hollows", "energy_over_the_first_hollow_meV_per_cell": {"r²SCAN+rVV10": 23.08, "LDA": 39.13, "HSE06-D3(BJ)": 35.34}, "spacing_A": {"r²SCAN+rVV10": 3.2, "LDA": 2.799}, "upward_force_left_on_the_upper_layer_eV_per_A_per_cell": {"HSE06-D3(BJ)": -0.097}}, "eclipsed": {"sites": "AbC CbA", "energy_over_the_first_hollow_meV_per_cell": {"r²SCAN+rVV10": 97.96, "LDA": 138.1, "HSE06-D3(BJ)": 158.17}, "spacing_A": {"r²SCAN+rVV10": 3.925, "rev-vdW-DF2": 3.824, "optB86b-vdW": 3.814, "LDA": 3.745}, "upward_force_left_on_the_upper_layer_eV_per_A_per_cell": {"HSE06-D3(BJ)": -0.075}}}, "sliding_between_the_hollows": {"change_in_the_step_from_the_first_to_the_second_mV": {"r²SCAN+rVV10": -46.5, "rev-vdW-DF2": -76.8, "optB86b-vdW": -73.5, "LDA": -99.4, "HSE06-D3(BJ)": -42.3}, "half_the_change_in_polarisation_pC_per_m": {"r²SCAN+rVV10": 0.206, "rev-vdW-DF2": 0.34, "optB86b-vdW": 0.325, "LDA": 0.44, "HSE06-D3(BJ)": 0.187}, "methods_agree_on_that_change's_sign": "yes", "barrier_from_the_lower_hollow_meV_per_cell": {"r²SCAN+rVV10": 23.08, "LDA": 39.13}, "barrier_from_the_lower_hollow_meV_per_A2": {"r²SCAN+rVV10": 1.76, "LDA": 3.053}, "largest_shear_stress_out_of_the_lower_hollow_MPa": {"r²SCAN+rVV10": 396.0, "LDA": 701.0}}, "lone_wall_between_opposite_domains": {"model": "These are worked out from each method's sliding curve and the layer's stiffness, by the continuum Frenkel–Kontorova model of two flat sheets that share the strain, and not from a cell with a wall in it. A shear wall runs along the slip, and a tensile one across it. The width is the slip over its steepest gradient.", "layer's_C11_and_C12_N_per_m": {"r²SCAN+rVV10": [59.9, 13.6], "rev-vdW-DF2": [52.4, 11.2], "optB86b-vdW": [53.3, 11.4], "LDA": [57.2, 12.5]}, "shear_wall's_energy_eV_per_nm": {"r²SCAN+rVV10": 0.758, "optB86b-vdW": 0.822, "LDA": 0.945}, "shear_wall's_width_nm": {"r²SCAN+rVV10": 3.22, "optB86b-vdW": 2.67, "LDA": 2.37}, "tensile_wall's_energy_eV_per_nm": {"r²SCAN+rVV10": 1.219, "optB86b-vdW": 1.312, "LDA": 1.513}, "tensile_wall's_width_nm": {"r²SCAN+rVV10": 5.18, "optB86b-vdW": 4.27, "LDA": 3.8}}, "r²SCAN+rVV10_along_the_long_diagonal": {"shift_from_the_eclipsed_stacking_A": [0.0, 1.124, 2.247, 2.809, 3.371], "energy_meV_per_cell": [97.96, 65.7, 0.0, 13.24, 23.08], "spacing_A": [3.925, 3.573, 3.045, 3.138, 3.2], "potential's_step_mV": [0.0, 5.7, 23.2, 17.1, 0.0]}, "r²SCAN+rVV10_structure_in_the_first_hollow": {"cell_A": [[3.3706, -1.946, 0.0], [3.3706, 1.946, 0.0], [0.0, 0.0, 24.0]], "fractional_positions": {"Se": "0.0000 0.0000 0.3068; 0.6667 0.6667 0.4366; 0.0000 0.0000 0.5634; 0.3333 0.3333 0.6931", "Sn": "0.3333 0.3333 0.3716; 0.6667 0.6667 0.6284"}}, "run_times": ["r²SCAN+rVV10 relaxation in VASP, 8 runs (3 to 6 atoms): 83 to 513 s each on 8 vCPUs (AMD EPYC, Intel Xeon).", "r²SCAN+rVV10 relaxation in VASP, 4 runs (6 atoms): 360 to 598 s each on 16 vCPUs (AMD EPYC).", "r²SCAN+rVV10 single point and bands in VASP (6 atoms): 167 s on 16 vCPUs (AMD EPYC).", "r²SCAN+rVV10 single points in VASP (6 atoms): 1,105 s on 8 vCPUs (AMD EPYC).", "rev-vdW-DF2 relaxation in VASP, 10 runs (3 to 6 atoms): 27 to 364 s each on 8 vCPUs (AMD EPYC, Intel Xeon).", "rev-vdW-DF2 single point and bands in VASP (6 atoms): 85 s on 16 vCPUs (AMD EPYC).", "rev-vdW-DF2 single point and bands with spin–orbit coupling in VASP (6 atoms): 268 s on 32 vCPUs (Intel Xeon).", "rev-vdW-DF2 single points in VASP (6 atoms): 285 s on 8 vCPUs (AMD EPYC).", "optB86b-vdW relaxation in VASP, 10 runs (3 to 6 atoms): 33 to 399 s each on 8 vCPUs (AMD EPYC, Intel Xeon).", "optB86b-vdW single point and bands in VASP (6 atoms): 80 s on 16 vCPUs (AMD EPYC).", "optB86b-vdW single points in VASP (6 atoms): 391 s on 8 vCPUs (AMD EPYC).", "LDA relaxation in VASP, 10 runs (3 to 6 atoms): 19 to 456 s each on 8 vCPUs (AMD EPYC, Intel Xeon).", "LDA single point and bands in VASP (6 atoms): 69 s on 8 vCPUs (Intel Xeon).", "LDA single points in VASP (6 atoms): 173 s on 8 vCPUs (Intel Xeon).", "HSE06-D3(BJ) single point in VASP, 3 runs (6 atoms): 606 to 1,385 s each on 32 vCPUs (AMD EPYC, Intel Xeon).", "r²SCAN+rVV10 single points with spin in VASP (6 atoms): 439 s on 8 vCPUs (AMD EPYC).", "r²SCAN+rVV10 single points of the layers, together and alone, in VASP (6 atoms): 281 s on 8 vCPUs (AMD EPYC)."]}